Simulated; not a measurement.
{"formula": "Ho6Ni2Ga", "space_group": "Immm", "property": "plasma frequency and Fermi velocity", "method": {"name": "r²SCAN", "program": "Our DFT code and BoltzTraP2 26.3.1", "known_error": "In our tests on 28 metals, its plasma frequencies missed the measured ones by 13% in the median and were mostly too high, most of all in the magnets Fe and FeSn, at 1.7 and 2.6 times the measured."}, "notes": ["BoltzTraP2 interpolated the bands from 1530 irreducible k-points. The sums over the Fermi surface are at 300 K, without spin–orbit coupling. The plasma frequency is Drude's, unscreened. All electrons are taken to have one mean free path λ, which isn't calculated. Correlations that make electrons heavier are left out.", "The remaining notes are on the crystal's structure and ground state.", "Ho is calculated as trivalent, with its 4f electrons held in the core, so their moment and levels are left out. Its PAW file is pslibrary's, regenerated with an added f projector that was set by agreement with VASP."], "structure": {"cell": {"a": 9.179, "b": 9.516, "c": 9.795}, "sites": [["Ho", "8l", 0, 0.3035, 0.2345], ["Ho", "8m", 0.1935, 0, 0.1726], ["Ho", "8n", 0.2851, 0.3206, 0], ["Ni", "4g", 0, 0.1504, 0], ["Ni", "4i", 0, 0, 0.3778], ["Ga", "2b", 0, 0.5, 0.5], ["Ga", "2d", 0.5, 0, 0.5]], "relaxed_in": "r²SCAN", "starting_structure": "a calculated one from the Materials Project"}, "values": {"plasma_frequency_eV": 1.81, "rms_fermi_velocity_1e5_m_per_s": 1.88, "resistivity_times_mean_free_path_1e-16_ohm_m2": 31.3, "lowest_plasma_frequency_eV": 1.6, "highest_plasma_frequency_eV": 2.05, "resistivity_times_mean_free_path_along_best_axis_1e-16_ohm_m2": 24.9, "resistivity_times_mean_free_path_along_worst_axis_1e-16_ohm_m2": 40.2}, "ground_state": {"method": "r²SCAN", "program": "our DFT code", "energy_above_hull_meV_per_atom": 2, "magnetic_order_without_4f_moments": "none"}, "notes_on_the_results": {"notes": ["The plasma frequency is 2.05 eV along a, 1.76 along c and 1.60 along b, with a root mean square of 1.81. On their own k-mesh, these sums have 0.85 states per eV and atom at the Fermi level.", "The resistivity times λ is 24.9 × 10⁻¹⁶ Ω m² along a, 32.4 along c and 40.2 along b, with a harmonic mean of 31.3."]}, "run_times": {"this_property": ["Our DFT code, r²SCAN single point with band energies, 10 runs (18 atoms, 96 k-points): from 18 s (bands at 38 k-points) to 1.7 min (bands at 765 k-points) on 16 vCPUs (AMD EPYC), summing to 9.6 min.", "BoltzTraP2, band interpolation and Boltzmann transport, 5 runs (18 atoms, 10 bands): from 3 s (89 irreducible k-points) to 24 s (1,530 irreducible k-points) on 4 vCPUs (AMD EPYC), summing to 41 s.", "Together these used 2.6 vCPU-hours."]}}